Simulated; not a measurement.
{"formula": "Ti5Se4", "space_group": "I4/m", "property": "surface energy and work function", "of": {"face": "(3 1 0)", "termination": "Se, with Ti at 0.19 Å, Se at 0.93 Å and Ti at 1.72 Å beneath it as cut"}, "method": {"name": "r²SCAN on a slab", "program": "dft", "known_error": "In our r²SCAN tests on four faces of Fe and Ni, work functions were 0.25 to 1.0 eV too low, and Fe's mean surface energy matched measurement; other magnets' are untested."}, "notes": ["The slab was started in the crystal's magnetic order, and no other was tried at the face.", "The surface stress is rough: in our test on one face of a metal, it went from 0.8 to 1.9 N/m with the mesh and the thickness.", "The moments are sizes, for each element's outermost atoms, however deep those lie. Each is within a sphere whose radius is about 0.4 of its atom's shortest bond, so a change in that bond at the face changes the value by that alone.", "The cut isn't flat, but goes round some atoms.", "The cut breaks 11.0 Ti–Se (2.59 to 2.62 Å) and 11.0 Ti–Ti (3.11 to 3.30 Å) bonds per nm², for the two new faces together.", "The slab is bare and stoichiometric. A learned potential (PET-OMat) chose its cut and starting positions, from which r²SCAN relaxed it. A reconstruction may have been missed, and no other thickness was tried."], "caution": "The crystal's structure or ground state is in some doubt; see the notes after the results.", "structure": {"cell": {"a": 9.728, "c": 3.509}, "sites": [["Ti", "2a", 0, 0, 0], ["Ti", "8h", 0.3064, 0.3759, 0], ["Se", "8h", 0.0605, 0.2703, 0]], "relaxed_in": "r²SCAN", "starting_structure": "a calculated one from the Materials Project", "slab": {"atoms": 72, "thickness_A": 12.2, "surface_cell": {"a": 7.02, "b": 15.68, "gamma": 83.4}}}, "values": {"surface_energy_J_per_m2": 0.66, "work_function_eV": 3.61, "tensile_surface_stress_averaged_over_directions_N_per_m": -0.4, "outer_atoms_move_out_from_slab_middle_A": {"Se": 0.08}, "moment_within_spheres_of_topmost_atoms_μB": {"Ti": 1.04}, "their_moment_within_spheres_in_the_crystal_μB": {"Ti": 0.63}}, "ground_state": {"method": "r²SCAN", "program": "dft", "energy_above_hull_meV_per_atom": 0, "magnetic_order": "antiferromagnetic", "kind_of_order_is_decided_in_this_method": false}, "notes_on_the_results": {"notes": ["The remaining notes are on the crystal's structure and ground state.", "The magnetic order is undecided, since the lowest states are too close to rank with confidence. Only some starts reach its moments, and DFT often gives such a metal moments that the real one lacks, so this one's may not be real.", "In its magnetic order, a distortion strains the crystal by up to 1.3% and shifts atoms by up to 0.05 Å, which is averaged out in the structure that is given."]}, "run_times": {"this_property": ["The learned potential PET-OMat, first guess at the structure, which DFT may not use (18 atoms): 7 s on 4 vCPUs (AMD EPYC).", "The learned potential PET-OMat, screening and relaxations of candidate slabs, 3 runs (at most 96 atoms): from 53 s (1 face) to 2.5 min (13 faces) on 16 vCPUs (Intel Xeon), summing to 4.5 min.", "r²SCAN relaxation in a fixed cell, 2 runs (spin-polarised, cell with vacuum, 4 steps): 7.1 min (36 atoms, 36 k-points) and 38 min (54 atoms, 24 k-points) on 16 vCPUs (AMD EPYC).", "r²SCAN relaxation in a fixed cell (72 atoms, 18 k-points, spin-polarised, cell with vacuum, 5 steps): 14 min on 32 vCPUs (AMD EPYC).", "r²SCAN single point, 4 runs (spin-polarised): from 3.1 min (18 atoms, 672 k-points) to 8.7 min (18 atoms, 704 k-points) on 16 vCPUs (AMD EPYC), summing to 24 min.", "r²SCAN single point, 2 runs (spin-polarised, cell with vacuum): 12 min (54 atoms, 48 k-points) and 40 min (72 atoms, 32 k-points) on 32 vCPUs (AMD EPYC).", "Together these used 55 vCPU-hours.", "These runs were for 3 cuts of its faces together."]}}